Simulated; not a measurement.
{"formula": "VCl3", "space_group": "P-1", "property": "a structure, formation energy and energy above competing phases from up to four learned potentials", "method": {"name": "a look by learned potentials, starting from the crystal as relaxed in r²SCAN+U+rVV10 (U = 1 eV on V)", "program": "UPET 0.3.1; MACE 0.3.16; ASE 3.30", "run_in": "the learned potential PET-OMATPES", "as_run": ["Learned potentials relaxed the crystal again, with its symmetry kept, so the structure and all values here come from their relaxations and not from DFT's. They give no moments and no gap. This is PET-OMATPES's structure."], "in_general": "Up to four learned potentials, and not DFT, relax the crystal, its elements and its likeliest competing phases: PET-MAD 1.6 and PET-OMATPES, which learned r²SCAN, and PET-OMat and MACE-MPA-0, which learned PBE. The first that suits it gives the values. None has dispersion or tells magnetic orders apart. For nine in ten dense, nonmagnetic crystals, volume was within 1% of r²SCAN's, and energy above competing phases within 25 meV per atom. ASE relaxes each structure, and our own scripts compare their energies. A gas is taken as a solid, with a fixed correction to r²SCAN's gas in the potentials that learned that functional."}, "notes": ["potential | learned from | space group | volume (Å³ per atom) | formation energy (eV per atom) | height above the lowest mixture (meV per atom) | height above the formula's lowest other listed structure (meV per atom)", "Fixed settings of the potentials' relaxations of a crystal and its competing phases, unless a run says otherwise: BFGS moves the atoms and the cell together, in steps of up to 0.15 Å, until the forces are under 0.003 eV/Å or ten energies in a row lie within 0.04 meV per atom. It stops after 300 steps, or fewer in a cell of over 20 atoms, and has then settled only if its energy moved by under 2 meV per atom in the last fifth of those steps."], "caution": "Some of these results are doubtful; see the notes after them.", "values": {"volume_in_a_learned_potential_at_its_own_relaxed_structure_in_Å³_per_atom": 24.68, "formation_energy_in_a_learned_potential_at_its_own_relaxed_structures_in_eV_per_atom": -1.612, "energy_above_competing_phases_in_a_learned_potential_at_its_own_relaxed_structures_in_meV_per_atom": -43}, "structure": {"cell": {"a": 6.045, "b": 6.046, "c": 6.729, "alpha": 64.07, "beta": 63.37, "gamma": 61.17}, "sites": [["V", "2i", 0.1708, 0.171, 0.0005], ["Cl", "2i", 0.0661, 0.4189, 0.2364], ["Cl", "2i", 0.2229, 0.9326, 0.7671], ["Cl", "2i", 0.4251, 0.7763, 0.2366]], "relaxed_in": "r²SCAN+U+rVV10 (U = 1 eV on V)", "starting_structure": "a measured one from the Crystallography Open Database"}, "notes_on_the_results": {"notes": ["Learned potentials relaxed the crystal again, with its symmetry kept, so the structure and all values here come from their relaxations and not from DFT's. They give no moments and no gap. This is PET-OMATPES's structure.", "Relaxed VCl₃: space group P-1, 8 atoms in the primitive cell, 24.68 Å³ per atom, 2.65 g/cm³", "{\"group\": \"P-1\", \"cell\": {\"a\": 6.111, \"b\": 6.112, \"c\": 7.024, \"alpha\": 64.3, \"beta\": 64.16, \"gamma\": 60.59}, \"sites\": [[\"V\", \"2i\", 0.1701, 0.17, 0.0002], [\"Cl\", \"2i\", 0.0676, 0.4213, 0.2245], [\"Cl\", \"2i\", 0.2144, 0.9334, 0.7801], [\"Cl\", \"2i\", 0.4283, 0.7819, 0.2247]]}", "Neighbours: V has 6 Cl (2 at 2.35, 2 at 2.40 and 2 at 2.42 Å) [VCl₆ octahedron, angles 83 to 96°]. Cl1 has 2 V at 2.35 and 2.42 Å (95° apart). Cl2 has 2 V at 2.40 Å (97° apart). Cl3 has 2 V at 2.35 and 2.42 Å (95° apart). The shortest V–V distance is 3.51 Å.", "The strongest bonds, judged by their lengths, form layers, and the shortest contact between those is Cl–Cl at 3.87 Å.", "PET-OMATPES | r²SCAN | P-1 | 24.68 | −1.612 | −43 | 0", "PET-OMat | PBE | R-3 | 26.70 | −1.248 | −41 | −1", "MACE-MPA-0 | PBE | R-3 | 25.45 | −1.236 | −29 | −1", "Each potential's energies are on its own scale. It relaxed the elements too, and the listed phases that were likeliest to compete: 6 compounds of other formulas and 2 other structures of this formula. In PET-OMATPES the energy above these competing phases is −43 meV per atom, which is the height above the mixture. The crystal lies within 5 meV per atom of the lowest other listed structure in that potential, which counts as a tie.", "PET-MAD is left out, since it learned from calculations without spin. Given the above, the following numbers count as no result, and can be far off. PET-MAD gave a volume of 21.93 Å³ per atom, a formation energy of −1.402 eV per atom, a height of −75 meV per atom above the lowest mixture and a height of −50 meV per atom above the formula's lowest other listed structure.", "In PET-OMATPES, PET-OMat and PET-MAD, the lowest mixture is 69% V₃Cl₈ (structure by analogy, space group P-3m1) and 31% VCl₄ (from the Materials Project, space group P2_1/c, relaxed from P-1), by atoms. In MACE-MPA-0, it is 69% V₃Cl₈ (structure by analogy, space group P-3m1) and 31% VCl₄ (from the Materials Project, space group P-1), by atoms. In each potential, the formula's lowest other listed structure is VCl₃ (structure by analogy, space group C2/m).", "PET-OMATPES learned plain r²SCAN, with no Hubbard U and no fitted references, so its energies aren't on the scale of a ground state in r²SCAN+U+rVV10. This crystal's bonds form no network in three dimensions. If its parts are held together only weakly, the volume can be far off, since the energy then changes little with the gaps between them and no potential has dispersion.", "Relaxing the crystal took 39 steps in PET-OMATPES (from PET-OMat's result), 33 steps in PET-OMat and 33 steps in MACE-MPA-0."], "on_the_method": {"caveats": ["PET-OMATPES learned plain r²SCAN, with no Hubbard U and no fitted references, so its energies aren't on the scale of a ground state in r²SCAN+U+rVV10. This crystal's bonds form no network in three dimensions. If its parts are held together only weakly, the volume can be far off, since the energy then changes little with the gaps between them and no potential has dispersion."]}}, "run_times": {"this_calculation": ["The learned potentials MACE-MPA-0, PET-MAD, PET-OMat and PET-OMATPES, relaxation in each, 13 runs: from 19 s (1 atom) to 90 s (20 atoms) on 4 vCPUs (AMD EPYC), summing to 11 min."]}}